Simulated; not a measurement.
{"formula": "HfNiZn5", "space_group": "P4/mmm", "property": "relaxed structure and formation energy", "method": {"name": "r²SCAN", "program": "dft", "known_error": "On alloys and other crystals with few anions or none in our tests, it missed measured formation enthalpies by 0.05 eV per atom and volumes by 1.5% on average. Its competing phases and elements may have used any of our builds. Put on one zero, their energies agreed within 0.13 meV per atom in nine of ten, but about one magnetic run in fifty ended in another state."}, "notes": ["A learned potential took the relaxation's first steps, and DFT finished it. No distortion of lower symmetry was looked for, except any that an order of spins or orbitals brings, so the crystal may be unstable against one.", "The values with spin–orbit coupling rest on a further run, with no atom moved. All the others leave it out.", "The hull is built from a list of measured and predicted phases of these elements, in the same method. Most of those were relaxed by a learned potential and then loosely by DFT, which in a few left the potential's cell as it was.", "In our tests the cohesive energies of 22 transition metals missed by 0.4 eV per atom on average, and a compound carries its elements' errors in proportion.", "The states at the Fermi level are averaged over about 0.1 eV.", "A label such as Zn1 counts that element's sites, in the structure's order.", "The formation energy is relative to hcp Hf, ferromagnetic fcc Ni and hcp Zn.", "Our list of phases has no other structure of this formula, so none was compared."], "structure": {"cell": {"a": 4.141, "c": 6.248}, "sites": [["Hf", "1a", 0, 0, 0], ["Ni", "1b", 0, 0, 0.5], ["Zn", "1c", 0.5, 0.5, 0], ["Zn", "4i", 0, 0.5, 0.2968]], "relaxed_in": "r²SCAN", "before_relaxation": {"source": "a calculated one from the Alexandria database", "space_group": "P4/mmm", "cell": {"a": 4.22, "c": 6.261}, "sites": [["Hf", "1a", 0, 0, 0], ["Ni", "1b", 0, 0, 0.5], ["Zn", "1c", 0.5, 0.5, 0], ["Zn", "4i", 0, 0.5, 0.2943]]}}, "values": {"formation_energy_eV_per_atom": -0.21, "energy_above_hull_meV_per_atom": 37, "cohesive_energy_eV_per_atom": 2.84, "band_gap_eV": 0.0, "states_at_fermi_level_per_eV_per_atom": 0.35, "unenhanced_sommerfeld_coefficient_mJ_per_K2_per_mol_of_atoms": 0.83, "density_g_per_cm3": 8.74, "volume_Å3_per_atom": 15.31, "magnetic_order": "none", "formation_energy_with_spin_orbit_eV_per_atom": -0.21, "band_gap_with_spin_orbit_eV": 0.0, "states_at_fermi_level_with_spin_orbit_per_eV_per_atom": 0.35, "dimensions_of_bonding": 3, "is_polar": false, "nearest_neighbours_Å": {"Ni–Zn": 2.43, "Zn–Zn": 2.54, "Hf–Zn": 2.78}, "neighbours": {"Hf": "12 Zn (8 at 2.78 and 4 at 2.93 Å) and 2 Ni at 3.12 Å", "Ni": "8 Zn at 2.43 Å and 2 Hf at 3.12 Å", "Zn1": "8 Zn at 2.78 Å and 4 Hf at 2.93 Å [cuboctahedron]", "Zn2": "2 Ni at 2.43 Å, 7 Zn (1 at 2.54, 2 at 2.78 and 4 at 2.93 Å) and 2 Hf at 2.78 Å"}, "lowest_mixture_of_other_formulas": [{"formula": "Ni2Zn11", "space_group": "I-43m", "share_of_atoms": 0.415, "formation_energy_eV_per_atom": -0.168, "structure_is_from": "the Materials Project"}, {"formula": "Hf6Zn23", "space_group": "Fm-3m", "share_of_atoms": 0.308, "formation_energy_eV_per_atom": -0.219, "structure_is_from": "Alexandria"}, {"formula": "Hf2Ni2Zn3", "space_group": "C2/m", "share_of_atoms": 0.277, "formation_energy_eV_per_atom": -0.396, "structure_is_by_analogy": true}], "energy_above_that_mixture_meV_per_atom": 37}, "notes_on_the_results": {"notes": ["No lower state came from starting with parallel or opposed spins."]}, "run_times": {"relaxation_and_ground_state": ["The learned potential PET-OMat, first guess at the structure, which DFT may not use (7 atoms): 6 s on 4 vCPUs (Intel Xeon).", "r²SCAN single point, 13 runs: from 8 s (7 atoms, 294 k-points, light settings) to 34 s (14 atoms, 150 k-points, spin-polarised, light settings) on 4 vCPUs (AMD EPYC), summing to 3.7 min.", "r²SCAN relaxation (7 atoms, 384 k-points, 6 steps): 10 s on 4 vCPUs (AMD EPYC).", "r²SCAN relaxation (7 atoms, 810 k-points, 5 steps): 11 s on 16 vCPUs (AMD EPYC).", "r²SCAN single point with band energies (7 atoms, 392 k-points, bands at 193 k-points): 17 s on 4 vCPUs (AMD EPYC).", "r²SCAN single point with density of states (7 atoms, 245 k-points, 1,960-point k-mesh for the density of states): 12 s on 4 vCPUs (AMD EPYC).", "r²SCAN+SOC single point with density of states (7 atoms, 245 k-points, 1,960-point k-mesh for the density of states): 19 s on 16 vCPUs (AMD EPYC).", "Together these used 26 vCPU-minutes."]}}